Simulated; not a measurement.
{"material": "amorphous Nb₁₉Ti₁₂Ta₆Te₆₃ oxide", "family": "optical oxide films and glasses", "design": {"base": "Te", "second": "Ti", "second_percent": 12, "third": "Ta", "third_percent": 6, "fourth": "Nb", "fourth_percent": 19}, "nominal_atomic_percent": {"Nb": 6.08, "O": 68.0, "Ta": 1.92, "Te": 20.16, "Ti": 3.84}, "method": "One cell of this glass, which learned potentials quenched from the melt and DFT then relaxed. One cell's values scatter about the glass's. Springs kept the hot anions from pairing. So fast a quench leaves more disorder than a real glass has, and the composition may really crystallise or unmix. VASP then calculated the cells in r²SCAN+rVV10 at one k-point, without spin. A cell counts as relaxed if no force is over 0.15 eV/Å. A learned potential proposes how the ions follow a strain or a field, and directions in which it slides are pinned. That can leave one cell's modulus a fifth too high. The moduli are Voigt's averages, an upper bound. Neighbours are counted within 1.32 times the cation's usual distance to its three nearest anions, and their means are over the cations. The mean bond length averages each kind of bond's median. The formation energy is from the elements' crystals and molecules, whose runs had their own cutoff and k-meshes, with no correction. The electrons' responses are plain r²SCAN's. The spectrum is of independent electrons on a finer mesh, with the empty bands raised by HSE06's shift. Tauc's line is fitted where α is 30,000 to 200,000 per cm, and no gap is given where it ends well below the cells' lowest transitions. The index is at 633 nm, from ε∞ in a finite field, with that spectrum's dispersion.", "check_against_measurements": {"summary": "Against measurements on dense films and bulk glasses of oxides and oxynitrides, this method's mean error, and its root-mean-square error in a change, were: density 1% low and 5% (45 cases); Young's modulus 18% low and 21% (29 cases); index 1% high and 3% (34 cases); dielectric constant κ 3% low and 37% (76 cases); Tauc gap 13% low and 23% (31 cases, and 1 with no value). Over amorphous materials of all sorts, they were 1% high and 2% for 50 bond lengths, and 1% high and 13% for 53 coordination numbers. No formation energy or thermal conductivity was compared.", "properties": {"density": {"bar": "met", "least_change_taken_as_resolved": "12%"}, "Young's modulus": {"bar": "missed, with an error in a change of 21% (23% among films), against a bar of 11% and 64% for predicting no change", "least_change_taken_as_resolved": "26%"}, "refractive index": {"bar": "missed, with an error in a change of 4.1% among films, against a bar of 3.5% and 19% for predicting no change", "least_change_taken_as_resolved": "7%"}, "dielectric constant κ": {"bar": "missed, with an error in a change of 37% (45% among films), against a bar of 15% and 90% for predicting no change", "least_change_taken_as_resolved": "57%"}, "Tauc gap": {"bar": "missed, with an error in a change of 23%, against a bar of 9% and 39% for predicting no change", "least_change_taken_as_resolved": "26%"}, "mean bond length": {"bar": "missed, with an error in a change of 2.7% among films, against a bar of 2% and 22% for predicting no change", "least_change_taken_as_resolved": "4%"}, "mean coordination number": {"bar": "missed, with an error in a change of 13% (15% among films), against a bar of 10% and 69% for predicting no change", "least_change_taken_as_resolved": "17%"}}}, "atoms_in_the_cell": {"Nb": 6, "O": 66, "Ta": 2, "Te": 20, "Ti": 3}, "density_g_per_cm3": 5.225, "youngs_modulus_gpa": 55.277, "mean_coordination": 4.516, "mean_bond_length_angstrom": 1.945, "formation_energy_ev_per_atom": -1.813, "static_dielectric_constant": 23.618, "refractive_index": 2.189, "tauc_gap_ev": 3.463, "bulk_modulus_gpa": 36.861, "shear_modulus_gpa": 22.11, "electronic_dielectric_constant": 4.512, "hse06_gap_between_levels_at_gamma_ev": 3.729, "failures": [], "structure_from_the_learned_potential": {"cubic_cell_side_angstrom": 11.317, "positions_angstrom": {"Nb": [[5.498, 8.702, 5.681], [3.273, 3.329, 1.552], [5.334, 9.364, 9.119], [10.213, 8.152, 4.702], [3.436, 6.761, 0.449], [7.232, 3.495, 5.077]], "O": [[4.88, 8.796, 3.731], [10.94, 8.215, 9.945], [4.994, 4.878, 8.051], [10.233, 2.389, 1.563], [7.888, 6.356, 1.47], [3.609, 8.059, 6.119], [10.375, 4.95, 8.105], [5.771, 2.378, 9.182], [1.324, 9.047, 8.065], [5.254, 3.716, 5.096], [9.418, 9.558, 3.453], [3.335, 5.481, 10.281], [3.203, 2.601, 8.457], [4.346, 1.238, 4.057], [5.325, 6.848, 0.598], [3.892, 10.236, 8.405], [1.662, 0.376, 8.483], [5.693, 0.857, 0.235], [5.155, 3.131, 1.854], [10.145, 4.112, 11.003], [8.312, 3.172, 8.919], [2.827, 1.435, 1.932], [7.114, 8.316, 10.507], [7.206, 9.531, 4.966], [3.506, 5.263, 1.569], [4.845, 7.441, 9.242], [2.843, 1.024, 6.258], [2.382, 7.861, 10.266], [9.041, 6.533, 10.135], [0.764, 8.568, 5.097], [10.6, 6.599, 5.93], [2.934, 3.642, 3.549], [6.833, 1.687, 5.174], [7.078, 4.909, 3.596], [8.644, 6.968, 4.354], [3.662, 2.863, 11.037], [0.78, 2.859, 9.651], [1.386, 3.585, 1.004], [10.51, 1.57, 7.87], [7.621, 3.162, 0.931], [10.9, 7.467, 3.004], [0.452, 11.21, 6.228], [3.086, 5.243, 5.889], [9.23, 0.36, 5.083], [7.985, 0.465, 0.921], [6.517, 9.621, 1.78], [3.456, 8.533, 1.49], [8.974, 9.871, 11.0], [8.247, 0.662, 7.493], [0.43, 0.234, 2.942], [2.234, 6.699, 3.945], [6.83, 10.612, 9.392], [9.665, 9.286, 6.2], [2.788, 10.414, 3.53], [1.56, 6.861, 1.231], [7.144, 4.127, 6.873], [5.045, 9.792, 10.941], [6.742, 5.152, 10.056], [10.065, 10.394, 8.634], [0.467, 9.469, 1.01], [9.22, 4.223, 5.471], [6.188, 8.732, 7.418], [8.379, 2.705, 3.508], [6.108, 6.977, 5.199], [4.951, 10.642, 5.866], [0.333, 0.797, 0.085]], "Ta": [[6.996, 10.365, 0.06], [9.966, 11.089, 6.752]], "Te": [[4.834, 1.208, 5.879], [3.715, 6.113, 8.536], [7.06, 6.794, 3.307], [2.204, 10.511, 6.939], [9.151, 5.624, 6.699], [9.047, 3.768, 2.09], [8.953, 1.436, 9.056], [2.246, 0.906, 3.667], [8.04, 10.805, 3.89], [4.485, 9.928, 2.317], [1.33, 2.224, 7.955], [1.986, 7.063, 5.798], [6.527, 1.737, 1.734], [1.239, 9.306, 9.969], [9.13, 8.847, 9.412], [4.057, 4.981, 4.28], [10.761, 11.06, 1.421], [4.19, 1.576, 9.807], [1.319, 8.161, 2.56], [10.647, 5.596, 9.949]], "Ti": [[7.012, 6.6, 11.191], [6.564, 3.991, 8.72], [0.171, 2.704, 0.12]]}}, "structure_relaxed_by_dft": {"cubic_cell_side_angstrom": 11.407, "positions_angstrom": {"Nb": [[5.569, 8.833, 5.718], [3.297, 3.346, 1.561], [5.326, 9.396, 9.192], [10.313, 8.186, 4.748], [3.45, 6.802, 0.447], [7.294, 3.565, 5.129]], "O": [[4.997, 9.023, 3.787], [11.093, 8.287, 10.073], [4.93, 4.855, 8.192], [10.272, 2.432, 1.573], [7.901, 6.394, 1.456], [3.647, 8.151, 6.105], [10.422, 5.045, 8.19], [5.808, 2.456, 9.311], [1.373, 9.127, 8.188], [5.287, 3.74, 5.106], [9.517, 9.627, 3.536], [3.251, 5.552, 10.342], [3.207, 2.607, 8.566], [4.371, 1.196, 4.118], [5.352, 6.82, 0.482], [3.876, 10.28, 8.502], [1.684, 0.365, 8.576], [5.687, 0.85, 0.218], [5.175, 3.095, 1.825], [10.205, 4.104, 11.018], [8.339, 3.161, 8.804], [2.815, 1.468, 1.984], [7.172, 8.361, 10.585], [7.313, 9.689, 5.091], [3.522, 5.272, 1.533], [4.834, 7.458, 9.249], [2.886, 1.016, 6.38], [2.453, 8.024, 10.418], [9.189, 6.603, 10.308], [0.772, 8.614, 5.122], [10.64, 6.628, 5.971], [2.999, 3.696, 3.567], [6.932, 1.782, 5.311], [7.101, 4.998, 3.643], [8.718, 7.045, 4.305], [3.639, 2.865, 11.124], [0.787, 2.811, 9.748], [1.382, 3.572, 1.003], [10.602, 1.554, 7.936], [7.65, 3.165, 0.945], [11.029, 7.525, 3.035], [0.473, 11.26, 6.346], [3.169, 5.345, 5.856], [9.34, 0.344, 5.169], [7.993, 0.47, 0.84], [6.534, 9.717, 1.754], [3.597, 8.471, 1.609], [9.037, 9.923, 11.071], [8.357, 0.577, 7.593], [0.438, 0.291, 2.952], [2.277, 6.806, 3.925], [6.806, 10.678, 9.472], [9.788, 9.323, 6.253], [2.796, 10.489, 3.487], [1.577, 6.925, 1.244], [7.125, 4.328, 6.902], [5.069, 9.793, 11.032], [6.901, 5.249, 10.0], [10.195, 10.408, 8.714], [0.486, 9.603, 1.03], [9.25, 4.283, 5.582], [6.193, 8.828, 7.482], [8.424, 2.78, 3.53], [6.201, 7.128, 5.216], [5.003, 10.771, 5.986], [0.289, 0.809, 0.117]], "Ta": [[7.036, 10.412, 0.007], [10.069, 11.119, 6.844]], "Te": [[4.832, 1.23, 5.937], [3.683, 6.135, 8.604], [7.12, 6.86, 3.314], [2.238, 10.586, 7.053], [9.195, 5.699, 6.79], [9.073, 3.791, 2.084], [9.036, 1.481, 9.09], [2.268, 0.864, 3.689], [8.169, 10.889, 3.974], [4.544, 9.984, 2.277], [1.361, 2.208, 8.06], [2.058, 7.141, 5.781], [6.563, 1.708, 1.694], [1.274, 9.42, 10.081], [9.295, 8.878, 9.522], [4.15, 5.011, 4.276], [10.856, 11.15, 1.46], [4.247, 1.617, 9.898], [1.343, 8.202, 2.589], [10.743, 5.617, 10.046]], "Ti": [[7.07, 6.644, 11.246], [6.59, 4.058, 8.726], [0.148, 2.709, 0.128]]}}, "run_times": ["melt and quench on the learned potential PET-MAD-S 1.6 (with VASP's single points, to correct its pressure), 6 runs (97 to 100 atoms): 4,026 to 7,383 s each on 4 vCPUs (AMD EPYC, Intel Xeon).", "r²SCAN+rVV10 relaxation in VASP, 6 runs (97 to 100 atoms): 568 to 5,213 s each on 16 vCPUs (AMD EPYC, Intel Xeon).", "r²SCAN response to a field in VASP, 4 runs (97 to 100 atoms): 1,946 to 3,088 s each on 16 vCPUs (AMD EPYC, Intel Xeon).", "r²SCAN+rVV10 force constants in VASP, 4 runs (97 to 100 atoms): 596 to 931 s each on 16 vCPUs (AMD EPYC, Intel Xeon).", "r²SCAN+rVV10 elastic constants in VASP, 5 runs (97 to 100 atoms): 922 to 1,087 s each on 16 vCPUs (AMD EPYC, Intel Xeon).", "HSE06 levels in VASP, 4 runs (97 to 100 atoms): 228 to 366 s each on 16 vCPUs (AMD EPYC, Intel Xeon).", "r²SCAN optical spectrum in VASP, 4 runs (97 to 100 atoms): 632 to 1,611 s each on 16 vCPUs (AMD EPYC, Intel Xeon).", "r²SCAN+rVV10 elastic constants in VASP, with no result: 1,402 s on 16 vCPUs (AMD EPYC)."]}